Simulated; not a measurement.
{"formula": "InAlP2", "space_group": "P-4m2", "property": "a dopant's or impurity's charge states, levels and formation energy", "of": {"defect": "Y on In's site"}, "series": ["Guests on In's site in InAlP2 (P-4m2)", "Y on In's site in different crystals"], "results": {"r²SCAN": {"method": {"name": "r²SCAN supercell at one k-point, searched from several starting structures in PBEsol, corrected for its size, and set against HSE06's band edges, with the energies of the states that are stable or nearly so from a larger supercell of 96 atoms", "program": "VASP 6.6.1 for the supercells and the alignment of the band edges, and our DFT code for the host's permittivities, gap in HSE06 and competing phases, with our own scripts for the search, the relaxations and the size correction", "known_error": "As it's run here, against 16 measured levels of s and p elements on a site (12 in Si or Ge), this method was 0.09 eV off on average, or 7% of the gap (34% at worst), where guessing mid-gap is 31% off. That passed our mark. It gave no value for 2 more. The tests of the method as it's run here weren't blind: the calculation, and our rules for which values count, were refined after results on those cases had been seen, though nothing was fitted to them. Formation energies were checked only for 8 interstitial 3d metals in Si, and were 0.43 eV (16%) from measured ones on average, and mostly too low.", "formation_energies": "They are VASP's, all shifted by under 0.01 eV, which is our DFT code's difference from it on single points at a charge of 0, each with its own elements. That is because VASP's PAW files here are lighter."}, "values": {"host_band_gap_in_HSE06_eV": 2.27, "stable_charges": [0], "transition_levels": [], "formation_energy_with_fermi_level_at_valence_band_top_eV": {"0": 1.88}, "formation_energy_with_fermi_level_in_mid_gap_eV": 1.88, "growth_for_these_energies": {"favours_the_defect": "most", "chemical_potentials_from_elements_at_0_K_eV": {"Y": -3.71, "In": -0.71}, "in_equilibrium_with": ["the phases into which the crystal would decompose, in its place", "solid InP from the Materials Project", "solid YP from the Materials Project"]}}, "bader_charges": {"method": "Bader's partition of r²SCAN's density in our DFT code, on VASP's structures and spins, in units of e. They are usually much smaller than formal charges.", "by_the_cell's_charge": {"0": {"guest": 1.86, "atom_that_it_replaces": 0.97, "nearest_neighbours": [{"element": "P", "count": 4, "mean_charge": -1.81, "in_the_perfect_crystal": -1.59}]}}}, "second_code": {"method": "Our DFT code repeated the stable states in r²SCAN as single points on VASP's structures and spins, with its own PAW files and its own energies of the elements. It then searched each for a lower electronic state, with the spin free and the atoms held. The structures, the band edges, any change in a larger supercell and any hydrogen-like estimate are taken from the first calculation, so those aren't checked.", "formation_energy_from_the_elements_in_mid_gap": {"VASP_eV": -1.12, "dft_eV": -1.12, "difference_as_percent": 0.4}, "search_by_charge": {"0": "It found no state more than 0.05 eV lower."}}}, "HSE06": {"method": {"name": "HSE06 supercell at one k-point, with the atoms relaxed from where r²SCAN left them after a search in PBEsol, and corrected for its size, with r²SCAN's changes of energy in a larger supercell of 96 atoms", "program": "Our DFT code, after the semilocal runs in VASP 6.6.1, with our own scripts for the search, the relaxations and the size correction", "known_error": "As it's run here, against 18 measured levels of s and p elements on a site (13 in Si or Ge), this method was 0.08 eV off on average, or 9% of the gap (36% at worst), and mostly too high, where guessing mid-gap is 32% off. That passed our mark. The tests of the method as it's run here weren't blind: the calculation, and our rules for which values count, were refined after results on those cases had been seen, though nothing was fitted to them."}, "values": {"host_band_gap_eV": 2.27, "stable_charges": [0], "transition_levels": []}}, "DD-RSH-CAM": {"method": {"name": "DD-RSH-CAM supercell at one k-point, with the atoms relaxed from where r²SCAN left them after a search in PBEsol, and corrected for its size, with r²SCAN's changes of energy in a larger supercell of 96 atoms", "program": "Our DFT code, after the semilocal runs in VASP 6.6.1, with our own scripts for the search, the relaxations and the size correction", "known_error": "As it's run here, against 16 measured levels of s and p elements on a site (13 in Si or Ge), this method was 0.10 eV off on average, or 10% of the gap (42% at worst), and mostly too high, where guessing mid-gap is 31% off. That passed our mark. It gave no value for 2 more. The tests of the method as it's run here weren't blind: the calculation, and our rules for which values count, were refined after results on those cases had been seen, though nothing was fitted to them."}, "values": {"host_band_gap_eV": 2.38, "stable_charges": [0], "transition_levels": []}}}, "agreement": "The functionals r²SCAN, HSE06 and DD-RSH-CAM agree that this defect stays neutral, with no donor or acceptor level. These results aren't independent: the hybrids start from r²SCAN's structures and spins, or from each other's, and try no other charge, and r²SCAN takes HSE06's band edges.", "formation_energy_from_the_elements_in_mid_gap": {"about": "The guest comes from its element at 0 K, and any atom that it replaces returns to its own, so no compound limits their chemical potentials. The Fermi level is in the middle of HSE06's gap, and each method has its own lowest charge there. The elements have r²SCAN's structures and magnetic orders in each method, but for weak moments and moves worth under 0.05 eV, and any change that r²SCAN found in a larger supercell is added in each. Unless it's noted otherwise, the r²SCAN and rev-vdW-DF2 values are VASP's, shifted by our DFT code's difference from it on single points in r²SCAN. The HSE06 value comes from the same code and supercells as its levels, with no dispersion forces. The rev-vdW-DF2 value comes from single points in VASP on r²SCAN's structures and spins, at each charge within 0.5 eV of the lowest in r²SCAN. HSE06's and rev-vdW-DF2's formation energies haven't been checked against measurements. HSE06's value rests on elemental Y, and a hybrid is poorly suited to a metal with partly filled d bands.", "r²SCAN": {"program": "VASP, shifted towards our DFT code", "charge": 0, "energy_eV": -1.12}, "HSE06": {"program": "our DFT code", "charge": 0, "energy_eV": -1.19, "by_charge_with_fermi_level_at_valence_band_top_eV": {"0": -1.19}}, "rev-vdW-DF2": {"program": "VASP, shifted towards our DFT code", "charge": 0, "energy_eV": -1.05}, "agreement": {"on_the_sign": "they agree", "spread_eV": 0.14, "spread_as_percent_of_the_mean_size": 12}}, "explaining_quantities": {"about": "These are for the first supercell, and the charges that came out stable, except those whose energy is only an estimate. Each functional relaxes from the last one's structure, and stops once it's predicted to gain under 8 meV more (16 in r²SCAN, after its first step), so distances may be a few hundredths of an Å off its own minimum, or still the last one's. One k-point can split bonds that should be equal, by as much as 6% for a soft centre in a narrow gap, and so a splitting of that size doesn't show a real distortion. A guest's move off its site may be false too. Orbitals are Kohn–Sham ones at the supercell's one k-point, which misses the band edges, and count from that functional's own valence-band top with no correction for the cell's charge, so they aren't transition levels. The nearest atoms needn't all be bonded.", "host_band_edges_on_r²SCAN's_structure_with_the_mean_potentials_aligned": {"r²SCAN": {"valence_band_top_eV": 0.0, "conduction_band_bottom_eV": 1.92}, "HSE06": {"valence_band_top_eV": -0.27, "conduction_band_bottom_eV": 2.0}}, "host_static_permittivity_in_r²SCAN_principal_values": [10.9, 10.9, 11.0], "r²SCAN": {"moments_and_shares": "within VASP's atomic spheres", "nearest_atoms_of_the_replaced_atom_Å": {"P": [2.54, 2.54, 2.54, 2.54]}, "by_charge": {"0": {"nearest_atoms_Å": {"P": [2.68, 2.68, 2.69, 2.69]}, "guest_off_its_site_Å": 0.02, "largest_move_of_a_host_atom_Å": 0.16, "the_cell's_moment_μB": 0, "highest_filled_orbital": {"eV": -0.37, "percent_on_the_guest": 5}, "lowest_empty_orbital": {"eV": 2.06, "percent_on_the_guest": 21}}}}, "HSE06": {"moments_and_shares": "Hirshfeld's and Voronoi's, in our DFT code", "nearest_atoms_of_the_replaced_atom_Å": {"P": [2.54, 2.54, 2.54, 2.54]}, "by_charge": {"0": {"nearest_atoms_Å": {"P": [2.66, 2.66, 2.67, 2.67]}, "guest_off_its_site_Å": 0.02, "largest_move_of_a_host_atom_Å": 0.14, "the_cell's_moment_μB": 0, "highest_filled_orbital": {"eV": -0.42, "percent_on_the_guest": 2}, "lowest_empty_orbital": {"eV": 2.45, "percent_on_the_guest": 7}}}}, "DD-RSH-CAM": {"moments_and_shares": "Hirshfeld's and Voronoi's, in our DFT code", "nearest_atoms_of_the_replaced_atom_Å": {"P": [2.54, 2.54, 2.54, 2.54]}, "by_charge": {"0": {"nearest_atoms_Å": {"P": [2.65, 2.66, 2.66, 2.66]}, "guest_off_its_site_Å": 0.02, "largest_move_of_a_host_atom_Å": 0.13, "the_cell's_moment_μB": 0, "highest_filled_orbital": {"eV": -0.42, "percent_on_the_guest": 2}, "lowest_empty_orbital": {"eV": 2.57, "percent_on_the_guest": 7}}}}}, "structure": {"host": {"relaxed_in": "r²SCAN", "relaxed_by": "our DFT code", "cell": {"a": 4.016, "c": 5.694}, "sites": [["In", "1a", 0, 0, 0], ["Al", "1c", 0.5, 0.5, 0.5], ["P", "2g", 0, 0.5, 0.2724]], "starting_structure": "a calculated one, made by putting other elements into a structure from the Materials Project or the Crystallography Open Database and relaxing it with the learned potential PET-OMat"}, "defect_in_r²SCAN": {"supercell_vectors_Å": [[-4.016, -8.033, -5.694], [4.016, -8.033, 5.694], [-8.033, 4.016, 5.694]], "the_16_nearest_atoms_from_the_guest_by_charge_Å": {"0": [["P", 0.0, -2.11, 1.65], ["P", 0.01, 2.11, 1.65], ["P", -2.09, -0.01, -1.69], ["P", 2.1, 0.0, -1.68], ["In", 0.01, -4.01, -0.02], ["In", 0.01, 4.01, -0.03], ["In", 4.02, 0.01, 0.0], ["In", -4.02, -0.01, -0.04], ["Al", -2.02, 2.04, 2.87], ["Al", -2.03, -2.03, 2.87], ["Al", 2.03, -2.04, 2.87], ["Al", 2.03, 2.04, 2.88], ["Al", -2.03, 2.02, -2.91], ["Al", -2.03, -2.03, -2.91], ["Al", 2.03, 2.02, -2.91], ["Al", 2.03, -2.02, -2.91]]}}}, "notes": {"on all the methods": ["Charges from +4 to −2 were calculated, in a supercell of 48 atoms whose images lie 10.6 Å apart. There, at one mean-value k-point, away from Γ, VASP relaxed 29 defect structures with PBEsol, and then, with r²SCAN, the best at each charge that the defect held. A relaxation stops, often at its first step in the second functional, once it is predicted to gain under 4 meV more in the first or 8 meV in the second (16 after its first step), and that gain is counted. One that runs out of steps may have up to 50 meV left. The size correction (after Kumagai and Oba) uses a static permittivity of 10.9 to 11.0 by axis. Of the structures in PBEsol, 4 began from random distortions, at a charge of 0. Where PBEsol left other forms near the best there, the lowest few were relaxed in r²SCAN too. Last, one in PBEsol began from the best structure of a nearby charge. That stage found no clearly lower state that is counted.", "An electron that might trap itself beside it wasn't sought.", "Only the nearest neighbours are listed, so longer bonds may be left out.", "Every value leaves out spin–orbit coupling, which in r²SCAN narrows the host's gap by 0.05 eV (3%).", "The host was relaxed with its symmetry kept. On a coarser k-mesh that both codes took, VASP's gap with the supercell's PAW files differs from our DFT code's in HSE06 by +0.003 eV (+0.1%), and in DD-RSH-CAM by +0.011 eV (+0.5%).", "DD-RSH-CAM's share of exact exchange comes from the electronic permittivity in r²SCAN, and wasn't made self-consistent. Fitted to the screening in the random-phase approximation on r²SCAN's bands, its inverse range is 1.22 Å⁻¹.", "The search can still miss a lower structure. In 91 settled defects of a random sample, twelve further random starting structures at each charge that they held lowered the least energy at some Fermi level by over 0.1 eV in 11, in r²SCAN's first supercell. The median of those falls was 0.4 eV (17% of the gap), and the largest 1.9 eV. Counting unstable charges too, 27 of 424 states fell by over 0.1 eV. This record's values include no such further random structures.", "To scale any error here, 0.1 eV is 4.4% of this crystal's gap in HSE06. The tests and other runs of ours that the methods' notes cite mostly used earlier builds of the programs."], "on r²SCAN": ["Aligned by the mean electrostatic potential, HSE06's valence-band top lies 0.27 eV below r²SCAN's, and its conduction-band bottom 0.08 eV above r²SCAN's, whose gap is 1.92 eV with the supercell's settings. Unless it is said below, a deep level stays put while those edges move, so its depth changes by that edge's shift.", "With r²SCAN, VASP also relaxed the states that are stable or nearly so in a larger supercell, of 96 atoms whose images lie 13.9 Å apart, and corrected them likewise. That changed their energies by +0.07 eV at 0. The results include those changes, while the structures are the first cell's. Any other charge takes the change of the nearest one that was repeated. Counting from the valence-band top, the first cell alone gave no level in the gap.", "The defect is neutral at every Fermi level, with no level in the gap.", "At a charge of 0, it has 4 P at 2.68 Å, where In had 4 P at 2.54 Å.", "These energies put the crystal 14 meV per atom above its competing phases of other formulas, which is within the functional's error, so it is taken as level with them, which narrows the chemical potentials' range or fixes them.", "With the Fermi level at the valence-band top, the formation energy is 4.06 eV at a charge of +4, 4.27 eV at +3 and 3.41 eV at +2. By these runs those charges are never stable, and in a larger cell the defect may not keep them.", "The chemical potentials rest on energies at 0 K in r²SCAN, by our DFT code, of the elements, the host and any competing phases, each relaxed within its symmetry and searched for lower magnetic states in small cells. Those phases were picked from lists of known and predicted crystals by earlier calculations and learned potentials' estimates, so one may have been missed. Unmeasured cells that seem to be only the host with a little of the guest weren't counted.", "The formation energy depends only on the difference between the two chemical potentials, and other pairs may give the same."], "on HSE06": ["Our DFT code then relaxed the perfect cell and four of the defect's structures in HSE06, on the same lattice. The perfect cell's atoms hardly moved. The valence-band top and the gap of 2.27 eV are HSE06's by our DFT code for the crystal's own cell, whose atoms were relaxed likewise, but on a k-mesh and with its symmetry kept. That hardly changed the gap.", "At each structure's end our DFT code searched for a lower electronic state, with the net spin free. The atoms were held in that search, so it can miss a state that is lower only once they have moved. For the states that count it found none more than 0.03 eV lower.", "With r²SCAN, VASP also relaxed the states that are stable or nearly so in a larger supercell, of 96 atoms whose images lie 13.9 Å apart, and corrected them likewise. That changed their energies by +0.07 eV at 0. HSE06 wasn't run in that cell, and its energies at those charges are given the same changes. Any other charge takes the change of the nearest one that was repeated.", "The defect is neutral at every Fermi level, with no level found in the gap. No positive state was found to be stable in the gap. No negative state was found to be stable in the gap.", "Counting from the valence-band top, the study from r²SCAN's energies, in the same gap, has no level in the gap.", "At a charge of 0, it has 4 P at 2.66 Å, where In had 4 P at 2.54 Å.", "The defect's own relaxation in HSE06 gained 0.03 eV at +4, 0.02 eV at +3, 0.02 eV at +2 and 0.01 eV at 0."], "on DD-RSH-CAM": ["Our DFT code then relaxed the perfect cell and four of the defect's structures in DD-RSH-CAM, on the same lattice. The perfect cell's atoms moved by up to 0.01 Å, which gained 0.00 eV, and the defect's structures were given the same moves beforehand. The valence-band top and the gap of 2.38 eV are DD-RSH-CAM's by our DFT code for the crystal's own cell, whose atoms were relaxed likewise, but on a k-mesh and with its symmetry kept. That hardly changed the gap. DD-RSH-CAM's share of exact exchange falls from 100% at short range to 12% at long range, which is the inverse of the crystal's electronic permittivity, and is half way between at 0.4 Å.", "At each structure's end our DFT code searched for a lower electronic state, with the net spin free. The atoms were held in that search, so it can miss a state that is lower only once they have moved. For the states that count it found none more than 0.03 eV lower.", "With r²SCAN, VASP also relaxed the states that are stable or nearly so in a larger supercell, of 96 atoms whose images lie 13.9 Å apart, and corrected them likewise. That changed their energies by +0.07 eV at 0. DD-RSH-CAM wasn't run in that cell, and its energies at those charges are given the same changes. Any other charge takes the change of the nearest one that was repeated.", "The defect is neutral at every Fermi level, with no level found in the gap. No positive state was found to be stable in the gap. No negative state was found to be stable in the gap.", "Counting from the valence-band top, the study from r²SCAN's energies, in HSE06's gap of 2.3 eV, has no level in the gap.", "At a charge of 0, it has 4 P at 2.66 Å, where In had 4 P at 2.54 Å.", "The defect's own relaxation in DD-RSH-CAM gained 0.02 eV at +4, 0.02 eV at +3, 0.02 eV at +2 and 0.02 eV at 0."]}, "run_times": ["HSE06 single point, with a search for lower states, in our DFT code (48 atoms): 66 s on 8 vCPUs (AMD EPYC).", "HSE06 relaxation, with a search for lower states, in our DFT code, 5 runs (48 atoms): 31 to 303 s each on 8 vCPUs (AMD EPYC, Intel Xeon).", "HSE06 band edges of the host in our DFT code (4 atoms): 3 s on 16 vCPUs (AMD EPYC).", "HSE06 relaxation of the host's own cell in our DFT code (4 atoms): 10 s on 8 vCPUs (Intel Xeon).", "HSE06 band edges of the host in our DFT code (4 atoms): 5 s on 8 vCPUs (AMD EPYC).", "DD-RSH-CAM single point, with a search for lower states, in our DFT code (48 atoms): 85 s on 8 vCPUs (AMD EPYC).", "DD-RSH-CAM relaxation, with a search for lower states, in our DFT code, 5 runs (48 atoms): 56 to 506 s each on 8 vCPUs (AMD EPYC, Intel Xeon).", "DD-RSH-CAM band edges of the host in our DFT code (4 atoms): 5 s on 16 vCPUs (AMD EPYC).", "DD-RSH-CAM relaxation of the host's own cell in our DFT code (4 atoms): 28 s on 8 vCPUs (Intel Xeon).", "DD-RSH-CAM band edges of the host in our DFT code (4 atoms): 12 s on 8 vCPUs (Intel Xeon).", "HSE06 single point of a reference in our DFT code, 2 runs (1 to 2 atoms): 15 to 20 s each on 8 vCPUs (AMD EPYC).", "r²SCAN single point, with a search for lower states, in our DFT code, 2 runs (48 atoms): 36 to 45 s each on 8 vCPUs (AMD EPYC, Intel Xeon).", "r²SCAN single point of a reference in our DFT code, 2 runs (1 to 2 atoms): 4 to 18 s each on 8 vCPUs (AMD EPYC, Intel Xeon)."]}